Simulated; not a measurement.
{"formula": "Sr2Ni2Zn", "space_group": "C2/c", "property": "optical response and colour of a metal", "method": {"name": "r²SCAN", "program": "dft", "known_error": "In our tests on 21 metals, its reflectance near 633 nm missed the measured one by 4 percentage points in the median, but by 19 to 28 in copper, TiN and AuAl₂, and in an earlier test by 38 in VN."}, "notes": ["The spectrum is that of independent particles, without local fields or spin–orbit coupling. The free electrons' damping isn't calculated, but taken as 0.1 eV. The transitions between bands are smeared by 0.1 eV, and their lifetimes, which would smooth peaks and dips, are left out.", "A reflectance is a flat surface's at normal incidence, and the colour is that of its mirror reflection in daylight. They and ε are means over polarisations. The film is free-standing and has that mean ε, and the sunlight is AM1.5G. The sphere is far smaller than the wavelength, and a value for a range is a mean over photon energy. The dip is the lowest clear local minimum from 390 to 750 nm, and its place is only rough.", "The lowest plasmon is taken as the first energy at which ε₁ rises through zero with an ε₂ under 2, or under 5 if that zero is sharp. The strongest peak of energy loss can lie far higher."], "caution": "The crystal's structure or ground state is in some doubt; see the notes after the results.", "values": {"unscreened_plasma_energy_of_free_electrons_eV": 3.1, "least_unscreened_plasma_energy_over_polarisations_eV": 2.77, "polarisation_of_plasmon_and_onset": "in the direction in which the crystal conducts best", "lowest_plasmon_eV": 5.97, "interband_onset_eV": null, "reflectance_percent": {"450 nm": 47, "550 nm": 53, "633 nm": 57, "650 nm": 57}, "permittivity_at_633_nm": {"ε1": -5.4, "ε2": 13}, "dip_in_reflectance": {"wavelength_nm": 450, "reflectance_percent": 47}, "interband_ε2": {"0.5 eV": 65, "0.75 eV": 37, "1 eV": 27, "1.25 eV": 23, "1.5 eV": 19, "2 eV": 13, "3 eV": 9.1, "5 eV": 3.0}, "plasmonic_quality_−ε1/ε2_at_633_nm": 0.41, "colour_CIELAB": {"L*": 78, "a*": 2, "b*": 5, "C*": 6}, "sunlight_absorbed_by_an_opaque_piece_percent": 42, "daylight_through_a_10_nm_film_percent": 37, "width_of_hyperbolic_range_eV": 0.0, "absorption_of_a_small_sphere_in_water_um2_per_um3": {"400 to 700 nm": 24, "700 to 1350 nm": 6.5}, "mean_interband_ε2_from_800_to_2500_nm": 32}, "structure": {"cell": {"a": 9.851, "b": 5.787, "c": 8.064, "beta": 102.12}, "sites": [["Sr", "8f", 0.1546, 0.1169, 0.1532], ["Ni", "8f", 0.1068, 0.3914, 0.5045], ["Zn", "4e", 0, 0.6048, 0.25]], "relaxed_in": "r²SCAN", "starting_structure": "a calculated one from the Alexandria database"}, "ground_state": {"method": "r²SCAN", "program": "dft", "energy_above_hull_meV_per_atom": 83, "magnetic_order": "none"}, "notes_on_the_results": {"notes": ["The free electrons' plasma energy is 3.10 eV (3.7 at 21° from c, 2.8 at 33° from a and 2.8 along b). The plasmon is given for light polarised in the direction in which the crystal conducts best. With the transitions between bands, the lowest plasmon lies at 5.97 eV, where that polarisation's ε₁ rises through zero and ε₂, with the free electrons' part, is 1.8.", "For light polarised in the direction in which the crystal conducts best, the ε₂ of the transitions between bands is already over 1 at 0.3 eV, the lowest energy that is looked at, so no onset is given. A clear window, in which it stays under 1 just above the plasmon, is looked for only where the plasmon lies under 5 eV.", "At 633 nm, by axis, ε is −11 + 13i at 13° from c, −4.7 + 15i at 25° from a and −0.90 + 12i along b. Depending on the polarisation, the reflectance runs from 47 to 67%, a contrast of 21 points by the unrounded values.", "Between 0.5 and 5 eV, a small sphere of it in water absorbs with its most prominent peak at 4.76 eV, where its cross-section for each volume is 132 μm² per μm³ and ε is −2.3 + 2.0i for the polarisation that absorbs most. The sphere's plasmon needs ε₁ near −3.5 and a small ε₂.", "From 5.94 eV to 7.52 eV, ε₁ is negative for one polarisation and positive for another, and that is the widest of several such stretches. But to count as hyperbolic it has to be larger in size than ε₂ in both, and no such range is 0.05 eV wide. Within that stretch it comes nearest at 6.44 eV, where ε is −0.39 + 2.4i nearly perpendicular to the bc plane and 0.24 + 2.1i at 6° from c.", "The remaining notes are on the crystal's structure and ground state.", "Another structure of this formula, one from Alexandria in space group R-3m, lies 81 meV per atom below the crystal."]}, "run_times": {"this_property": ["r²SCAN single point with independent-particle optics (10 atoms, 288 k-points, 173 bands, k·p interpolation between the k-points): 85 s on 16 vCPUs (Intel Xeon)."]}}